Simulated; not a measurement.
{"formula": "CsAuI3", "space_group": "I4/mmm", "property": "Bader charges", "method": {"name": "r²SCAN+rVV10, with Bader's analysis of the density", "program": "our DFT code", "known_error": "In our tests on over 100 crystals, our DFT code's and VASP's mean charges of an element differed by 0.01 e in the median, and by about 0.3 e at most, in perchlorates, where our DFT code's match a calculation with all the electrons."}, "notes": ["Sites are numbered by element in the order of the structure's list, and are given only where an element's atoms differ by 0.05 e or more.", "A Bader charge is not an oxidation state: in a salt it's usually smaller, and in an alloy it also counts how the atoms share the space.", "Our own script averages the atoms' charges, and gives any maximum of the density on a bond between two like atoms of a non-metal or metalloid to those atoms.", "The values leave out spin–orbit coupling."], "caution": "The crystal's structure or ground state is in some doubt; see the notes after the results.", "structure": {"cell": {"a": 8.216, "c": 11.992}, "sites": [["Cs", "4d", 0, 0.5, 0.25], ["Au", "2a", 0, 0, 0], ["Au", "2b", 0, 0, 0.5], ["I", "4e", 0, 0, 0.2183], ["I", "8h", 0.2689, 0.2689, 0]], "relaxed_in": "r²SCAN+rVV10", "starting_structure": "a measured one from the Crystallography Open Database"}, "values": {"mean_charges_e": {"Cs": 0.85, "Au": 0.05, "I": -0.3}, "charges_of_unlike_sites_e": {"Au1": 0.03, "Au2": 0.08, "I1": -0.35, "I2": -0.28}, "mean_basin_volumes_Å3": {"Cs": 41.7, "Au": 23.1, "I": 45.9}}, "ground_state": {"method": "r²SCAN+rVV10", "program": "our DFT code", "energy_above_hull_meV_per_atom": 0, "magnetic_order": "none"}, "notes_on_the_results": {"notes": ["The remaining notes are on the crystal's structure and ground state.", "Only estimates put some other structures of this formula higher, so one may still be lower. They rest partly on a stored DFT result in our DFT code's r²SCAN, shifted by a fit to the scale of our DFT code's r²SCAN+rVV10, and partly on a structure that a learned potential relaxed, and DFT didn't.", "In our tests on compounds of Rh, Ir, Pd, Pt or Au with oxygen or a halogen, so narrow a gap in r²SCAN+rVV10 was typically 45 to 65% narrower than HSE06's, which may itself be too wide."]}, "run_times": {"this_property": ["Our DFT code, r²SCAN+rVV10 single point with Bader charges (10 atoms, 5×5×5 k-mesh): 25 s on 4 vCPUs (AMD EPYC)."]}}